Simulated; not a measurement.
{"formula": "RbTlIrF6", "space_group": "P-31c", "property": "Bader charges", "method": {"name": "r²SCAN, with Bader's analysis of the density", "program": "our DFT code", "known_error": "In our tests on over 100 crystals, our DFT code's and VASP's mean charges of an element differed by 0.01 e in the median, and by about 0.3 e at most, in perchlorates, where our DFT code's match a calculation with all the electrons."}, "notes": ["A Bader charge is not an oxidation state: in a salt it's usually smaller, and in an alloy it also counts how the atoms share the space.", "Our own script averages the atoms' charges, and gives any maximum of the density on a bond between two like atoms of a non-metal or metalloid to those atoms.", "The values leave out spin–orbit coupling.", "The remaining notes are on the crystal's structure and ground state.", "With spin–orbit coupling a gap in r²SCAN is usually too narrow, so it needn't be nearer the real one than the gap without.", "The magnetic orders were compared without spin–orbit coupling, which is strong on Ir, and can change which is lowest.", "r²SCAN can choose the wrong magnetic order, or give one to a crystal that really has none."], "caution": "The crystal's structure or ground state is in some doubt; see the notes after the results.", "values": {"mean_charges_e": {"Rb": 0.93, "Tl": 0.91, "Ir": 2.14, "F": -0.66}, "mean_basin_volumes_Å3": {"Rb": 26.2, "Tl": 31.6, "Ir": 12.4, "F": 14.9}}, "structure": {"cell": {"a": 6.789, "c": 8.007}, "sites": [["Rb", "2c", "1/3", "2/3", 0.25], ["Tl", "2b", 0, 0, 0], ["Ir", "2d", "2/3", "1/3", 0.25], ["F", "12i", 0.0974, 0.4235, 0.6163]], "relaxed_in": "r²SCAN", "starting_structure": "a calculated one from the Alexandria database"}, "ground_state": {"method": "r²SCAN", "program": "our DFT code", "energy_above_hull_meV_per_atom": 44, "magnetic_order": "antiferromagnetic", "kind_of_order_is_decided_in_this_method": false}, "notes_on_the_results": {"notes": ["The remaining notes are on the crystal's structure and ground state.", "The magnetic order is undecided, since the lowest states are too close to rank with confidence.", "A distortion to a lower symmetry strains the crystal by up to 0.7% and shifts atoms by up to 0.06 Å, which is averaged out in the structure that is given.", "Without a U, the gap in r²SCAN of a compound with moments on an open d shell can be several times too narrow."]}, "run_times": {"this_property": ["Our DFT code, r²SCAN single point with Bader charges (36 atoms, 72 k-points, spin-polarised): 4.4 min on 16 vCPUs (Intel Xeon)."]}}